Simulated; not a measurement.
{"formula": "Nb12InGa3", "space_group": "Pmmm", "property": "relaxed structure and formation energy", "method": {"name": "r²SCAN", "program": "dft", "known_error": "On alloys and other crystals with few anions or none in our tests, it missed measured formation enthalpies by 0.05 eV per atom and volumes by 1.5% on average. Its competing phases and elements may have used any of our builds. Put on one zero, their energies agreed within 0.13 meV per atom in nine of ten, but about one magnetic run in fifty ended in another state."}, "notes": ["A learned potential took the relaxation's first steps, and DFT finished it. No distortion of lower symmetry was looked for, except any that an order of spins or orbitals brings, so the crystal may be unstable against one.", "The hull is built from a list of measured and predicted phases of these elements, in the same method. Most of those were relaxed by a learned potential and then loosely by DFT, which in a few left the potential's cell as it was.", "In our tests the cohesive energies of 22 transition metals missed by 0.4 eV per atom on average, and a compound carries its elements' errors in proportion.", "The states at the Fermi level are averaged over about 0.1 eV.", "A label such as Nb1 counts that element's sites, in the structure's order.", "The formation energy is relative to bcc Nb, tetragonal In and α-Ga.", "Our list of phases has no other structure of this formula, so none was compared."], "structure": {"cell": {"a": 5.19, "b": 5.212, "c": 10.394}, "sites": [["Nb", "2i", 0.239, 0, 0], ["Nb", "2j", 0.2581, 0, 0.5], ["Nb", "2r", 0, 0.5, 0.1312], ["Nb", "2r", 0, 0.5, 0.3766], ["Nb", "4v", 0.5, 0.2477, 0.2578], ["In", "1f", 0.5, 0.5, 0], ["Ga", "1h", 0.5, 0.5, 0.5], ["Ga", "2q", 0, 0, 0.2497]], "relaxed_in": "r²SCAN", "before_relaxation": {"source": "a calculated one from the Alexandria database", "space_group": "Pmmm", "cell": {"a": 5.24, "b": 5.249, "c": 10.429}, "sites": [["Nb", "2i", 0.243, 0, 0], ["Nb", "2j", 0.2552, 0, 0.5], ["Nb", "2r", 0, 0.5, 0.1297], ["Nb", "2r", 0, 0.5, 0.3759], ["Nb", "4v", 0.5, 0.2467, 0.257], ["In", "1f", 0.5, 0.5, 0], ["Ga", "1h", 0.5, 0.5, 0.5], ["Ga", "2q", 0, 0, 0.2495]]}}, "values": {"formation_energy_eV_per_atom": -0.186, "energy_above_hull_meV_per_atom": 45, "cohesive_energy_eV_per_atom": 5.69, "band_gap_eV": 0.0, "states_at_fermi_level_per_eV_per_atom": 1.37, "unenhanced_sommerfeld_coefficient_mJ_per_K2_per_mol_of_atoms": 3.22, "density_g_per_cm3": 8.5, "volume_Å3_per_atom": 17.57, "magnetic_order": "none", "dimensions_of_bonding": 3, "is_polar": false, "nearest_neighbours_Å": {"Nb–Nb": 2.48, "Nb–Ga": 2.84, "Nb–In": 2.93}, "neighbours": {"Nb1 and Nb3": "10 Nb (2 at 2.48 to 2.73 and 8 at 3.19 to 3.27 Å), 2 Ga at 2.88 Å and 2 In at 2.93 to 2.94 Å", "Nb2 and Nb4": "10 Nb (2 at 2.51 to 2.68 and 8 at 3.09 to 3.20 Å) and 4 Ga at 2.89 to 2.93 Å", "Nb5": "10 Nb (2 at 2.58 to 2.63 and 8 at 3.09 to 3.27 Å), 3 Ga (1 at 2.84 and 2 at 2.90 Å) and 1 In at 2.99 Å", "In": "12 Nb (4 at 2.93, 4 at 2.94 and 4 at 2.99 Å) [icosahedron]", "Ga1": "12 Nb (4 at 2.84 and 8 at 2.89 Å) [icosahedron]", "Ga2": "12 Nb at 2.88 to 2.93 Å [icosahedron]"}, "lowest_mixture_of_other_formulas": [{"formula": "Nb3Ga2", "space_group": "P4/mbm", "share_of_atoms": 0.469, "formation_energy_eV_per_atom": -0.449, "structure_is_from": "the Materials Project"}, {"formula": "Nb", "share_of_atoms": 0.281}, {"formula": "Nb3In", "space_group": "P4/mmm", "share_of_atoms": 0.25, "formation_energy_eV_per_atom": -0.085, "structure_is_from": "Alexandria"}], "energy_above_that_mixture_meV_per_atom": 45}, "notes_on_the_results": {"notes": ["No lower state came from starting with parallel or opposed spins."]}, "run_times": {"relaxation_and_ground_state": ["The learned potential PET-MAD, first guess at the structure, which DFT may not use (16 atoms): 10 s on 4 vCPUs (Intel Xeon).", "r²SCAN single point, 2 runs (16 atoms): 15 s (144 k-points, light settings) and 26 s (36 k-points, spin-polarised) on 4 vCPUs (AMD EPYC).", "r²SCAN single point, 13 runs (16 atoms): from 10 s to 21 s (both of those: 144 k-points, spin-polarised, light settings) on 16 vCPUs (AMD EPYC), summing to 2.9 min.", "r²SCAN relaxation (16 atoms, 144 k-points, 7 steps): 16 s on 16 vCPUs (AMD EPYC).", "r²SCAN single point with band energies (16 atoms, 180 k-points, bands at 170 k-points): 16 s on 16 vCPUs (AMD EPYC).", "Together these used 58 vCPU-minutes."]}}